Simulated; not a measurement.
{"formula": "CdGeP2", "space_group": "I-42d", "property": "surface energy and band edges", "of": {"face": "(1 0 1)", "termination": "half a plane of P, with Cd at 0.64 Å beneath it as cut"}, "method": {"name": "r²SCAN on a slab, with HSE06 for the band edges that are marked so", "program": "dft", "known_error": "In our tests on ten faces, ionisation energies were on average 0.4 eV off in HSE06 and 0.8 in r²SCAN, and up to 1.1 and 1.7 too low (MgO), and seven faces' affinities 0.3 and 0.4 eV off on average, and up to 0.9 and 1.2; the surface energy is untested."}, "notes": ["The band edges are the crystal's own, and leave out the face's states in the gap.", "The cut leaves half of one plane on each side, and a face that ends in a whole plane can have very different values.", "The cut breaks 8.5 Cd–P (2.56 Å) and 2.8 Ge–P (2.34 Å) bonds per nm², for the two new faces together.", "The slab is bare and stoichiometric. A learned potential (PET-OMat) chose its cut and starting positions, from which r²SCAN relaxed it, with its middle held. A reconstruction may have been missed.", "The remaining notes are on the crystal's structure and ground state.", "The gap in r²SCAN is typically 20 to 30% too narrow, by our tests."], "caution": "Some of these results are doubtful; see the notes after them.", "values": {"surface_energy_J_per_m2": 0.84, "ionisation_energy_eV": 4.85, "electron_affinity_eV": 3.6, "ionisation_energy_hse06_eV": 5.04, "electron_affinity_hse06_eV": 3.37, "gap_at_face_eV": 0.77, "empty_surface_states_below_conduction_bottom_eV": 0.48, "tensile_surface_stress_averaged_over_directions_N_per_m": 2.5, "outer_atoms_move_out_from_slab_middle_A": {"P": -0.38}}, "measured": ["Measured on CdGeP2 (chalcopyrite, I-42d): electron affinity 3.98 eV."], "structure": {"cell": {"a": 5.76, "c": 10.828}, "sites": [["Cd", "4a", 0, 0, 0], ["Ge", "4b", 0, 0, 0.5], ["P", "8d", 0.2834, 0.25, 0.125]], "relaxed_in": "r²SCAN", "starting_structure": "a measured one from the Crystallography Open Database", "slab": {"atoms": 64, "thickness_A": 20.3, "surface_cell": {"a": 5.76, "b": 12.26, "gamma": 90.0}}}, "ground_state": {"method": "r²SCAN", "program": "dft", "energy_above_hull_meV_per_atom": 0, "magnetic_order": "none"}, "notes_on_the_results": {"notes": ["Relaxing forms new P–P bonds of 2.30 Å.", "It moves P atoms by up to 1.2 Å, so the values are of a face that has rearranged, and may no longer end as it was cut.", "Another cut of this face gives 0.81 J/m², as the mean of its two sides."]}, "run_times": {"this_property": ["The learned potential PET-OMat, first guess at the structure, which DFT may not use (8 atoms): 7 s on 4 vCPUs (AMD EPYC).", "The learned potential PET-OMat, screening and relaxations of candidate slabs, 3 runs (at most 128 atoms): from 40 s (1 face) to 3.2 min (13 faces) on 16 vCPUs (Intel Xeon), summing to 4.8 min.", "r²SCAN relaxation in a fixed cell, 8 runs (cell with vacuum): from 29 s (24 atoms, 9 k-points, 4 steps) to 37 min (64 atoms, 12 k-points, 6 steps) on 16 vCPUs, summing to 57 min.", "r²SCAN single point, 9 runs: from 12 s (8 atoms, 54 k-points) to 3.3 min (8 atoms, 1,040 k-points) on 4 vCPUs (Intel Xeon), summing to 12 min.", "r²SCAN single point, 19 runs: from 10 s (16 atoms, 105 k-points) to 18 min (64 atoms, 48 k-points, cell with vacuum) on 16 vCPUs, summing to 42 min.", "r²SCAN single point with band energies, 4 runs (cell with vacuum): from 2.3 min (40 atoms, 9 k-points, bands at 20 k-points) to 13 min (64 atoms, 15 k-points, bands at 18 k-points) on 16 vCPUs, summing to 29 min.", "r²SCAN single point with band energies (8 atoms, 75 k-points, bands at 1 k-point): 12 s on 4 vCPUs (Intel Xeon).", "HSE06 single point with band energies (8 atoms, 75 k-points, bands at 3 k-points): 26 s on 16 vCPUs (AMD EPYC).", "HSE06 single point, 4 runs (cell with vacuum): from 6.1 min (24 atoms, 4 k-points) to 3.7 h (48 atoms, 6 k-points) on 16 vCPUs (Intel Xeon), summing to 5.8 h.", "Together these used 130 vCPU-hours.", "These runs were for 6 cuts of its faces together."]}}